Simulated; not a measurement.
{"formula": "Rb3Tl3CrCl8", "space_group": "C2/m", "property": "magnetic ordering temperature, exchange couplings and magnons", "method": {"name": "r²SCAN+U+rVV10 (U = 1 eV on Cr) fit to collinear orders' energies, with a classical Monte Carlo", "program": "The DFT code and UppASD 6.0.2", "known_error": "On oxides and fluorides with a U it was mostly too low, and came within a quarter of the measured ordering temperature for 7 of 9 in our first test but only 1 of 11 in a second, where it gave 0.1 to 2 times the measured one, and it was far too high for a ferromagnetic iodide."}, "notes": ["These values belong to the calculated collinear order, which may well not be the real one, and another order would have others.", "The couplings are from the energies of collinear orders, with the relaxed crystal held. 10 runs were made, in cells of up to 30 atoms. The k-meshes have 12 to 15 points.", "The model leaves out anisotropy, which can hold a collinear order against a small gain.", "The Curie–Weiss temperature is much rougher than an ordering temperature, and can have the wrong sign where couplings compete.", "A coupling's neighbours are the number of such pairs that an atom of its first site has, on average.", "With the same couplings, quantum spins S would have mean-field and Curie–Weiss temperatures (S + 1)/S times as large as these classical ones.", "With a U the couplings and magnons may still be too strong. Classical spins order too low, which can hide that in the temperature.", "The values leave out spin–orbit coupling.", "The remaining notes are on the crystal's structure and ground state.", "In our tests on five chlorides and bromides, the gap in r²SCAN with a U was up to 1.5 eV too narrow.", "r²SCAN+U+rVV10 can choose the wrong magnetic order, or give one to a crystal that really has none.", "With a U, an order of the d orbitals can distort a crystal far more than it really does."], "caution": "Some of these results are doubtful; see the notes after them.", "structure": {"cell": {"a": 15.518, "b": 8.913, "c": 9.031, "beta": 124.97}, "sites": [["Rb", "2a", 0, 0, 0], ["Rb", "4e", 0.25, 0.25, 0], ["Tl", "2d", 0, 0.5, 0.5], ["Tl", "4f", 0.25, 0.25, 0.5], ["Cr", "2c", 0, 0, 0.5], ["Cl", "4i", 0.2278, 0, 0.7231], ["Cl", "4i", 0.2519, 0, 0.254], ["Cl", "8j", 0.0008, 0.1939, 0.3095]], "relaxed_in": "r²SCAN+U+rVV10 (U = 1 eV on Cr)", "starting_structure": "a calculated one from the Alexandria database"}, "values": {"curie_temperature_K": null, "mean_field_temperature_K": null, "curie_weiss_temperature_K": -0.26, "model_keeps_the_order": false, "magnon_bandwidth_meV": null, "mean_spins_with_what_they_induce_μB": {"Cr": 4.0}, "chief_couplings": [{"pair": "Cr–Cr", "distance_Å": 8.91, "neighbours": 2, "J_meV": -0.08}, {"pair": "Cr–Cr", "distance_Å": 8.95, "neighbours": 4, "J_meV": 0.01}, {"pair": "Cr–Cr", "distance_Å": 9.02, "neighbours": 2, "J_meV": -0.01}, {"pair": "Cr–Cr", "distance_Å": 9.02, "neighbours": 4, "J_meV": 0.01}]}, "ground_state": {"method": "r²SCAN+U+rVV10", "program": "dft", "energy_above_hull_meV_per_atom": 65, "magnetic_order": "ferromagnetic", "kind_of_order_is_decided_in_this_method": false}, "notes_on_the_results": {"notes": ["They are fitted to E = −Σ J e·e over pairs of unit vectors, so a positive J favours parallel spins. There are 4 couplings, out to 9.0 Å, which take in those of longer bonds. The fit misses the energies by 0.00 meV per spin, where those energies span 0.22 meV per spin. One of the orders lies 0.11 meV per spin below the calculated order.", "All of one atom's couplings add up to: Cr −0.07 meV.", "Cooled in UppASD, the model ends in another collinear order, 0.12 meV per spin below this order. In that state the Cr–Cr pairs at 8.91 Å that are parallel in this order have a mean cosine of −1.00, and the Cr–Cr pairs at 9.02 Å that are parallel in this order have a mean cosine of −0.33.", "In a classical Monte Carlo (UppASD) the cooled state orders at 0.16 K, against 0.65 K in mean field. Since that state isn't the collinear order that was calculated, neither of its temperatures is given as a value. In one direction the order has next to no stiffness, so the Monte Carlo's figure depends much on the shape of the sample that was simulated, and isn't given as a value.", "The remaining notes are on the crystal's structure and ground state.", "The crystal's relaxation began in space group R-3m with 15 atoms in the primitive cell, and didn't keep that symmetry.", "The magnetic order is undecided, since the lowest states are too close to rank with confidence. The spins lie 8.9 Å or more apart and hardly couple, so they would be paramagnetic at all but the lowest temperatures.", "The gap depends on the order: in r²SCAN+U+rVV10 and on the same k-points, another state, with opposed spins and no net moment, has a gap that is 0.11 eV wider."]}, "run_times": {"this_property": ["r²SCAN+U+rVV10 single point, 10 runs (30 atoms, spin-polarised): from 16 s to 32 s (both of those: 12 k-points) on 16 vCPUs (Intel Xeon), summing to 3.7 min.", "UppASD, classical Heisenberg Monte Carlo temperature scan with the model's ground state (1 spin and 6 couplings per cell, supercells of some thousands of spins): 22 s on 16 vCPUs (AMD EPYC).", "Together these used 65 vCPU-minutes."]}}